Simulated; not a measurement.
{"formula": "CsKCoBr4", "space_group": "P2_1/m", "property": "relaxed structure and formation energy", "method": {"name": "r²SCAN+U+rVV10 (U = 2.3 eV on Co)", "program": "dft", "known_error": "On oxides and halides with a U in our tests, it missed measured formation enthalpies by 0.03 eV per atom and volumes by 2% on average. Its competing phases and elements may have used any of our builds. Put on one zero, their energies agreed within 0.13 meV per atom in nine of ten, but about one magnetic run in fifty ended in another state."}, "notes": ["A learned potential took the relaxation's first steps, and DFT finished it. No distortion of lower symmetry was looked for, except any that an order of spins or orbitals brings, so the crystal may be unstable against one.", "The hull is built from a list of measured and predicted phases of these elements, in the same method. Most of those were relaxed by a learned potential and then loosely by DFT, which in a few left the potential's cell as it was.", "The energies of the metals with a U, and of O₂, F₂ and Cl₂, each have a shift that is fitted to measured formation enthalpies.", "A label such as Br1 counts that element's sites, in the structure's order.", "The formation energy is relative to bcc Cs, bcc K, Co's fitted energy and solid Br₂.", "Our list of phases has no other structure of this formula, so none was compared.", "Its gap is called direct or indirect in the zone of the magnetic cell, which is twice as large as the crystal's primitive cell and folds its bands.", "In our tests on five chlorides and bromides, the gap in r²SCAN with a U was up to 1.5 eV too narrow.", "r²SCAN+U+rVV10 can choose the wrong magnetic order, or give one to a crystal that really has none."], "caution": "Some of these results are doubtful; see the notes after them.", "structure": {"cell": {"a": 6.683, "b": 7.49, "c": 10.308, "beta": 112.81}, "sites": [["Cs", "2e", 0.1805, 0.25, 0.4088], ["K", "2e", 0.3037, 0.25, 0.9668], ["Co", "2e", 0.6746, 0.25, 0.7904], ["Br", "2e", 0.8719, 0.25, 0.0427], ["Br", "2e", 0.8909, 0.25, 0.6518], ["Br", "4f", 0.4463, -0.01, 0.7376]], "relaxed_in": "r²SCAN+U+rVV10 (U = 2.3 eV on Co)", "before_relaxation": {"source": "a calculated one from the Alexandria database", "space_group": "P2_1/m", "cell": {"a": 7.426, "b": 7.683, "c": 9.963, "beta": 109.02}, "sites": [["Cs", "2e", 0.2139, 0.25, 0.4232], ["K", "2e", 0.2801, 0.25, 0.9538], ["Co", "2e", 0.7054, 0.25, 0.8056], ["Br", "2e", 0.8885, 0.25, 0.0527], ["Br", "2e", 0.9004, 0.25, 0.654], ["Br", "4f", 0.4956, 0.0027, 0.7557]]}}, "values": {"formation_energy_eV_per_atom": -1.477, "energy_above_hull_meV_per_atom": 1, "band_gap_eV": 3.24, "gap_is_direct": false, "least_direct_gap_eV": 3.25, "density_g_per_cm3": 3.84, "volume_Å3_per_atom": 33.97, "magnetic_order": "antiferromagnetic", "kind_of_order_is_decided_in_this_method": true, "net_moment_μB_per_formula_unit": 0.0, "dimensions_of_bonding": 3, "is_polar": false, "nearest_neighbours_Å": {"Co–Br": 2.39, "K–Br": 3.27, "Cs–Br": 3.53}, "neighbours": {"Cs": "10 Br at 3.53 to 4.26 Å and 1 Co at 4.04 Å [1 more Br at 4.43 Å]", "K": "9 Br at 3.27 to 3.91 Å and 2 Co at 3.60 and 3.88 Å", "Co": "4 Br (1 at 2.39, 2 at 2.40 and 1 at 2.42 Å) [CoBr₄ tetrahedron, angles 106 to 116°]", "Br1": "1 Co at 2.42 Å, 4 K (1 at 3.27, 1 at 3.57 and 2 at 3.91 Å) and 1 Cs at 3.53 Å", "Br2": "1 Co at 2.39 Å, 1 K at 3.35 Å and 3 Cs (1 at 3.71 and 2 at 3.80 Å)", "Br3": "1 Co at 2.40 Å, 2 K at 3.37 and 3.47 Å and 3 Cs (1 at 3.71, 1 at 3.83 and 1 at 4.26 Å)"}, "lowest_mixture_of_other_formulas": [{"formula": "CsCoBr3", "space_group": "P6_3/mmc", "share_of_atoms": 0.714, "formation_energy_eV_per_atom": -1.277, "structure_is_by_analogy": true}, {"formula": "KBr", "space_group": "Fm-3m", "share_of_atoms": 0.286, "formation_energy_eV_per_atom": -1.979, "structure_is_from": "the Materials Project"}], "energy_above_that_mixture_meV_per_atom": 1}, "notes_on_the_results": {"notes": ["Occupations of the d shells' natural orbitals, out of 1 for each spin, with U = 2.3 eV on Co: Co, majority 1.00 × 5 and minority 0.99 × 2, 0.13 × 2, 0.11.", "The electrons with a U may settle in several states, and this is the lowest that a search found in this cell."]}, "run_times": {"relaxation_and_ground_state": ["The learned potential PET-OMat, first guess at the structure, which DFT may not use (14 atoms): 13 s on 4 vCPUs (Intel Xeon).", "r²SCAN+U+rVV10 single point, 23 runs (spin-polarised): from 6 s (14 atoms, 3×3×3 k-mesh) to 52 s (28 atoms, 48 k-points) on 16 vCPUs, summing to 6.9 min.", "r²SCAN+U+rVV10 single point, 6 runs (14 atoms, 24 k-points): from 11 s (light settings) to 23 s (spin-polarised) on 4 vCPUs (AMD EPYC), summing to 1.7 min.", "r²SCAN+U+rVV10 search for the lowest filling of the orbitals, 2 runs (spin-polarised, light settings): 99 s (28 atoms, 3 k-points) and 3.2 min (14 atoms, 6 k-points) on 4 vCPUs (Intel Xeon).", "r²SCAN+U+rVV10 relaxation, 2 runs (14 atoms, spin-polarised): 14 s (24 k-points, 2 steps) and 46 s (3×3×3 k-mesh, 9 steps) on 16 vCPUs (Intel Xeon).", "r²SCAN+U+rVV10 single point with band energies, 3 runs (28 atoms, 48 k-points, spin-polarised): from 50 s (bands at 34 k-points) to 3.1 min (bands at 76 k-points) on 16 vCPUs, summing to 6.9 min.", "Together these used 4.4 vCPU-hours."]}}